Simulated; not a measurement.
{"formula": "C4H10O6Zn", "space_group": "C2/c", "property": "relaxed structure and formation energy", "method": {"name": "r²SCAN+rVV10", "program": "dft", "known_error": "On molecular and organic crystals with hydrogen in our tests, none with a Hubbard U, it put 14 formation energies 0.1 eV per atom below their measured enthalpies, and made volumes 5% too small, on average. Its competing phases and elements may have used any of our builds. Put on one zero, their energies agreed within 0.13 meV per atom in nine of ten, but about one magnetic run in fifty ended in another state."}, "notes": ["The hull is built from a list of measured and predicted phases of these elements, in the same method. Most of those were relaxed by a learned potential and then loosely by DFT, which in a few left the potential's cell as it was.", "The formation energy leaves out zero-point energy, which matters with so much hydrogen.", "The cohesive energy is relative to free atoms, and not to free molecules.", "An organic compound can lie far above the hull and still keep, since its bonds change only over high barriers.", "The groups are judged by their atoms' distances, and leave out bonds to metals.", "A label such as H1 counts that element's sites, in the structure's order.", "The formation energy is relative to hcp Zn, H₂ molecules, graphite and O₂ molecules.", "Our list of phases has no other structure of this formula, so none was compared.", "In a crystal of molecules, the gap in r²SCAN+rVV10 was typically 35 to 45% narrower than by G₀W₀ in our tests."], "caution": "Some of these results are doubtful; see the notes after them.", "structure": {"cell": {"a": 12.203, "b": 5.527, "c": 10.705, "beta": 91.9}, "sites": [["Zn", "4e", 0, 0.0571, 0.25], ["H", "8f", 0.0903, 0.1692, 0.9375], ["H", "8f", 0.108, 0.3375, 0.8173], ["H", "8f", 0.1067, 0.3342, 0.5264], ["H", "8f", 0.2213, 0.4836, -0.002], ["H", "8f", 0.2238, 0.3203, 0.6301], ["C", "8f", 0.1228, 0.3662, 0.1481], ["C", "8f", 0.1729, 0.4393, 0.5719], ["O", "8f", 0.0805, 0.1807, 0.0935], ["O", "8f", 0.0988, 0.1676, 0.8457], ["O", "8f", 0.1168, 0.3851, 0.2648]], "relaxed_in": "r²SCAN+rVV10", "before_relaxation": {"source": "a measured one from the Crystallography Open Database", "space_group": "C2/c", "cell": {"a": 13.856, "b": 5.381, "c": 10.925, "beta": 97.94}, "sites": [["Zn", "4e", 0, 0.1191, 0.25], ["H", "8f", 0.0823, 0.139, 0.919], ["H", "8f", 0.0966, 0.25, 0.825], ["H", "8f", 0.1334, 0.2847, 0.5559], ["H", "8f", 0.1937, 0.4878, 0.0103], ["H", "8f", 0.2308, 0.3783, 0.6391], ["C", "8f", 0.1145, 0.3916, 0.1476], ["C", "8f", 0.1732, 0.4306, 0.5826], ["O", "8f", 0.0699, 0.2111, 0.0904], ["O", "8f", 0.0874, 0.1237, 0.8515], ["O", "8f", 0.107, 0.422, 0.2607]]}}, "values": {"formation_energy_eV_per_atom": -0.853, "energy_above_hull_meV_per_atom": 68, "cohesive_energy_eV_per_atom": 4.33, "band_gap_eV": 5.58, "gap_is_direct": false, "least_direct_gap_eV": 5.59, "density_g_per_cm3": 2.02, "volume_Å3_per_atom": 8.59, "magnetic_order": "none", "covalent_groups_of_non_metals_per_formula_unit": {"H2O": 2, "C2H3O2": 2}, "dimensions_of_bonding": 0, "is_polar": false, "nearest_neighbours_Å": {"H–O": 0.99, "H–C": 1.09, "C–O": 1.26, "Zn–O": 1.99}, "neighbours": {"Zn": "6 O (2 at 1.99, 2 at 2.08 and 2 at 2.31 Å)", "H1 and H2": "1 O at 0.99 Å, facing 1 O at 1.64 to 1.68 Å (O–H···O 177 to 178°)", "H3, H4 and H5": "1 C at 1.09 to 1.10 Å", "C1": "2 O at 1.26 and 1.28 Å (119° apart) and 1 C at 1.49 Å", "C2": "3 H (2 at 1.09 and 1 at 1.10 Å) and 1 C at 1.49 Å", "O1 and O3": "1 C at 1.26 to 1.28 Å and 1 Zn at 2.08 to 2.31 Å (C–O–Zn 86 to 95°)", "O2": "2 H at 0.99 Å (108° apart) and 1 Zn at 1.99 Å"}, "shortest_distances_of_other_pairs_Å": {"Zn–C": 2.54}, "lowest_mixture_of_other_formulas": [{"formula": "H2O", "space_group": "R-3", "share_of_atoms": 0.714, "formation_energy_eV_per_atom": -1.067, "structure_is_from": "the Materials Project"}, {"formula": "C", "share_of_atoms": 0.191}, {"formula": "ZnO", "space_group": "P6_3mc", "share_of_atoms": 0.095, "formation_energy_eV_per_atom": -1.665, "structure_is_from": "the Materials Project"}], "energy_above_that_mixture_meV_per_atom": 68}, "measured": ["The calculation began from the structure of COD 2016971 (Lutz and Spek, Acta Crystallographica C, 2009, doi:10.1107/S0108270108043242).", "Measured: volume 9.86 Å³/atom (292 K, diffraction).", "Measured: volume 9.60 Å³/atom (110 K, diffraction)."], "notes_on_the_results": {"notes": ["DFT reaches this structure both by itself and after a learned potential has taken the relaxation's first steps. No distortion of lower symmetry was looked for, except any that an order of spins or orbitals brings, so the crystal may be unstable against one.", "Its volume ends 11% smaller and its cell's a ends 12% shorter than in the measured structure from which it began. The calculation leaves out thermal and zero-point expansion.", "The strongest bonds, judged by their lengths, form separate ZnH₁₀C₄O₆ groups, and the shortest contact between those is H–O at 1.64 Å. Between atoms other than H it is O–O at 2.63 Å.", "No moments survive from a start with parallel spins.", "The band gap is indirect, from the zone-boundary point k = (0.5, 0.5, 0) to Γ. The least direct gap lies at Γ. Here k is in the reciprocal axes of the conventional cell."]}, "run_times": {"relaxation_and_ground_state": ["The learned potential PET-MAD, first guess at the structure, which DFT may not use (42 atoms): 38 s on 4 vCPUs (AMD EPYC).", "r²SCAN+rVV10 single point, 2 runs (42 atoms, 30 k-points, spin-polarised): 7 to 9 s each on 16 vCPUs.", "r²SCAN+rVV10 relaxation, 5 runs (42 atoms): from 9 s (30 k-points, 2 steps) to 41 s (30 k-points, 16 steps) on 16 vCPUs (Intel Xeon), summing to 95 s.", "r²SCAN+rVV10 single point with band energies, 2 runs (42 atoms, 30 k-points): 15 s (bands at 63 k-points) and 15 s (bands at 48 k-points) on 16 vCPUs (Intel Xeon).", "Together these used 40 vCPU-minutes."]}}